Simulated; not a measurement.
{"formula": "PmBiO2Br2", "space_group": "P4mm", "property": "band gap", "method": {"name": "HSE06, without phonons or spin–orbit coupling, but for the values that name the coupling", "program": "Our DFT code (and our DFT code for the ground state's spin–orbit coupling)", "known_error": "In our tests on 56 compounds of Tl, Pb or Bi, HSE06 without spin–orbit coupling missed the measured gap by 0.5 eV on average, and was usually too wide."}, "notes": ["Real 4f levels can lie within the gap, and absorb light below it.", "In our tests on 16 gaps under 4 eV, HSE06 with the coupling was 0.2 eV narrower than measured on average, and it can be 1 eV narrower in an ionic crystal.", "The remaining notes are on the crystal's structure and ground state.", "Pm is calculated as trivalent, with its 4f electrons held in the core, so their moment and levels are left out. Its PAW file is pslibrary's, regenerated with an added f projector that was set by agreement with VASP."], "values": {"band_gap_eV": 3.18, "gap_type": "indirect", "valence_top_at": "R", "conduction_bottom_at": "Z", "least_direct_gap_eV": 3.55, "least_direct_gap_at": "Z", "band_gap_with_spin_orbit_eV": 2.77, "least_direct_gap_with_spin_orbit_eV": 3.11}, "structure": {"cell": {"a": 3.958, "c": 7.813}, "sites": [["Pm", "1a", 0, 0, 0], ["Bi", "1b", 0.5, 0.5, 0.3102], ["O", "2c", 0.5, 0, 0.1582], ["Br", "1a", 0, 0, 0.5186], ["Br", "1b", 0.5, 0.5, 0.8152]], "relaxed_in": "r²SCAN+rVV10", "starting_structure": "a calculated one from the Open Quantum Materials Database"}, "ground_state": {"method": "r²SCAN+rVV10", "program": "Our DFT code, and our DFT code for spin–orbit coupling", "energy_above_hull_meV_per_atom": 0, "band_gap_eV": 2.66, "band_gap_with_spin_orbit_eV": 2.25, "magnetic_order_without_4f_moments": "none"}, "notes_on_the_results": {"notes": ["The gap with spin–orbit coupling is HSE06's, less the 0.41 eV that the coupling takes from the gap in r²SCAN+rVV10 on this structure. That is only an estimate. The least direct gap with it is estimated in the same way. HSE06 itself wasn't run with the coupling, which the build that ran it can't add with 4f electrons in the core.", "The remaining notes are on the crystal's structure and ground state.", "The earlier builds can't add it with PAW files that hold 4f electrons in the core. The two runs' gaps are 2.25 eV with the coupling and 2.66 eV without it, and the gap that is given adds that change to the ground state's own."]}, "run_times": {"this_property": ["Our DFT code, HSE06 single point with band energies (6 atoms, 64 k-points, bands at 1 k-point): 15 s on 16 vCPUs (AMD EPYC)."]}}